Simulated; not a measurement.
{"formula": "Ti11Ir4Ga9", "space_group": "Cmmm", "property": "Mössbauer parameters", "of": {"nucleus": "193Ir"}, "method": {"name": "r²SCAN", "program": "dft", "known_error": "These runs use the DFT code's usual PAW data, as the ground state did."}, "notes": ["The hyperfine field rests on the calculated magnetic order, leaves out its orbital and dipolar parts, which can be as large, and isn't given as a value. It has hardly been tested at this nucleus, and may be several times off.", "Spin–orbit coupling is left out, which can move the gradients at and beside Ir. In our tests it moved some heavy elements' by next to nothing, and Bi's in Bi₂Se₃ by over half.", "The gradients are those of the magnetic state, whose order, uneven filling of the orbitals or slight distortion can give a site a gradient or an asymmetry that the structure's symmetry forbids.", "The remaining notes are on the crystal's structure and ground state.", "r²SCAN can give a metal moments that are too large, or that the real one lacks, and can choose the wrong order."], "caution": "The crystal's structure or ground state is in some doubt; see the notes after the results.", "values": {"sites": {"Ir": {"isomer_shift_mm_per_s": 1.71, "quadrupole_splitting_mm_per_s": 2.53, "Vzz_1e21_V_per_m2": 16.2, "asymmetry": 0.24, "Vzz_axis": "along c", "contact_hyperfine_field_T": null}}}, "structure": {"cell": {"a": 12.924, "b": 19.892, "c": 2.951}, "sites": [["Ti", "2a", 0, 0, 0], ["Ti", "4g", 0.3038, 0, 0], ["Ti", "4i", 0, 0.1618, 0], ["Ti", "4i", 0, 0.3775, 0], ["Ti", "8p", 0.2258, 0.1823, 0], ["Ir", "8q", 0.1615, 0.3967, 0.5], ["Ga", "2c", 0.5, 0, 0.5], ["Ga", "8q", 0.1016, 0.2671, 0.5], ["Ga", "8q", 0.1378, 0.0754, 0.5]], "relaxed_in": "r²SCAN", "starting_structure": "a calculated one from the Alexandria database"}, "ground_state": {"method": "r²SCAN", "program": "dft", "energy_above_hull_meV_per_atom": 40, "magnetic_order": "antiferromagnetic", "kind_of_order_is_decided_in_this_method": false}, "notes_on_the_results": {"notes": ["The parameters are for atoms at rest. Velocities are for the γ ray of 73 keV. The splitting has the sign of eQVzz, for the ground level's tabulated quadrupole moment Q of +751 mb (Stone, IAEA, INDC(NDS)-0833, 2021).", "At Ir the calculation gives a contact hyperfine field of zero.", "By Löwdin's projections in the DFT code, Ir's d orbitals hold 7.97 electrons, and dxy + dx²−y² − (dxz + dyz)/2 − dz² is +0.10, with z along the axis of Vzz. These counts move charge from anions to cations, so they compare only between sites with like neighbours, and to about 0.03 electron. A positive imbalance makes Vzz more positive, but uneven p orbitals, which aren't counted, often outweigh it.", "The isomer shift is against Ir metal, from the density at the nucleus by a straight line that is fitted to the measured shifts of 7 sites. So few sites make the known error itself unsure, and five of them are complex ions, which we calculated in salts of our own choice.", "The remaining notes are on the crystal's structure and ground state.", "The crystal's relaxation moved far from the starting structure.", "The magnetic order is undecided, since the lowest states are too close to rank with confidence."]}, "run_times": {"this_property": ["r²SCAN single point with electric field gradients (48 atoms, 144 k-points, spin-polarised): 6.3 min on 16 vCPUs (Intel Xeon).", "r²SCAN single point with electric field gradients on a coarser k-mesh as a check (48 atoms, 105 k-points, spin-polarised): 95 s on 16 vCPUs (Intel Xeon).", "r²SCAN single point (48 atoms, 120 k-points, spin-polarised): 9.5 min on 16 vCPUs (Intel Xeon).", "Together these used 4.7 vCPU-hours."]}}